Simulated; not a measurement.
{"formula": "CrNi6Ag", "space_group": "P4/mmm", "property": "plasma frequency and Fermi velocity", "method": {"name": "r²SCAN", "program": "The DFT code and BoltzTraP2 26.3.1", "known_error": "In our tests on 28 metals, its plasma frequencies missed the measured ones by 13% in the median and were mostly too high, most of all in the magnets Fe and FeSn, at 1.7 and 2.6 times the measured."}, "notes": ["BoltzTraP2 interpolated the bands from 5061 irreducible k-points. The sums over the Fermi surface are at 300 K, without spin–orbit coupling. The plasma frequency is Drude's, unscreened. All electrons are taken to have one mean free path λ, which isn't calculated. Correlations that make electrons heavier are left out.", "These are the figures of the magnetic order that is given, and can change much with that order.", "The remaining notes are on the crystal's structure and ground state.", "r²SCAN puts the magnetic metals Cr, Fe and Co too low in energy beside many of their compounds, so one that has been made can seem unstable, most of all where that element is among its competing phases.", "r²SCAN can give a metal moments that are too large, or that the real one lacks, and can choose the wrong order."], "caution": "The crystal's structure or ground state is in some doubt; see the notes after the results.", "values": {"plasma_frequency_eV": 3.06, "rms_fermi_velocity_1e5_m_per_s": 2.06, "resistivity_times_mean_free_path_1e-16_ohm_m2": 12.7, "lowest_plasma_frequency_eV": 2.21, "highest_plasma_frequency_eV": 3.4, "resistivity_times_mean_free_path_along_best_axis_1e-16_ohm_m2": 10.7, "resistivity_times_mean_free_path_along_worst_axis_1e-16_ohm_m2": 20.4, "spin_polarisation_of_current_percent": -20}, "structure": {"cell": {"a": 3.587, "c": 7.176}, "sites": [["Cr", "1a", 0, 0, 0], ["Ni", "1c", 0.5, 0.5, 0], ["Ni", "1d", 0.5, 0.5, 0.5], ["Ni", "4i", 0, 0.5, 0.2379], ["Ag", "1b", 0, 0, 0.5]], "relaxed_in": "r²SCAN", "starting_structure": "a guess, made by putting other elements into a known structure and scaling its cell"}, "ground_state": {"method": "r²SCAN", "program": "dft", "energy_above_hull_meV_per_atom": 146, "magnetic_order": "ferrimagnetic"}, "notes_on_the_results": {"notes": ["The plasma frequency is 3.40 eV in the ab plane and 2.21 along c, with a root mean square of 3.06.", "The resistivity times λ is 10.7 × 10⁻¹⁶ Ω m² in the ab plane and 20.4 along c, with a harmonic mean of 12.7.", "The mean plasma frequency is 1.94 eV for the majority spin and 2.37 eV for the minority spin, which add in squares. In these sums the two spins have 0.23 and 0.75 states per eV and atom, with root-mean-square velocities of 2.71 and 1.82 × 10⁵ m/s. With one relaxation time, the current's spin polarisation is 20%, in favour of the minority spin.", "The remaining notes are on the crystal's structure and ground state.", "In its magnetic order, a distortion shifts atoms by up to 0.01 Å, which is averaged out in the structure that is given."]}, "run_times": {"this_property": ["r²SCAN single point with band energies, 40 runs (16 atoms, 512 k-points, spin-polarised): from 21 s (bands at 46 k-points) to 71 s (bands at 281 k-points) on 16 vCPUs (AMD EPYC), summing to 36 min.", "BoltzTraP2, band interpolation and Boltzmann transport, 5 runs (16 atoms): from 7 s (31 bands, 46 irreducible k-points) to 39 s (31 bands, 1,724 irreducible k-points) on 4 vCPUs (AMD EPYC), summing to 72 s.", "BoltzTraP2, band interpolation and Boltzmann transport (16 atoms, 31 bands, 5,061 irreducible k-points): 2.4 min on 32 vCPUs (Intel Xeon).", "Together these used 11 vCPU-hours."]}}